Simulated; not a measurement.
{"formula": "Y2Fe3Si5", "space_group": "P4/mnc", "property": "magnetic ground state among collinear orders", "method": {"name": "r²SCAN", "program": "dft", "known_error": "On metals of V to Ni other than oxides and halides in our tests, it told rightly whether a magnet has a net moment or is an antiferromagnet in 82 of 96, made strong magnets' net moments 14% too large on average, and gave moments to 13 of 22 that have no magnetic order. Its competing phases and elements may have used one too. Put on one zero, their energies agreed within 0.13 meV per atom in nine of ten, but about one magnetic run in fifty ended in another state."}, "notes": ["The moments are spins alone, and a site's is that within a sphere whose radius is about 0.4 of its atom's shortest bond.", "A label such as Fe1 counts that element's sites, in the structure's order.", "r²SCAN puts the magnetic metals Cr, Fe and Co too low in energy beside many of their compounds, so one that has been made can seem unstable, most of all where that element is among its competing phases.", "r²SCAN can give a metal moments that are too large, or that the real one lacks, and can choose the wrong order."], "caution": "Some of these results are doubtful; see the notes after them.", "values": {"magnetic_order": "antiferromagnetic", "kind_of_order_is_decided_in_this_method": true, "net_moment_μB_per_formula_unit": 0.0, "site_moments_μB": {"Fe1": [0.33, -0.33, 0.21, -0.21], "Fe2": [0.92, -0.92, 0.86, -0.86]}, "list_of_orders": [{"order": "the ground state's order (spins opposed in none of the Fe1–Fe1 pairs at 2.75 Å, half of the Fe2–Fe2 pairs at 2.79 Å, half of the Fe1–Fe2 pairs at 4.10 Å and half of the Fe1–Fe1 pairs at 7.29 Å)", "energy_meV_per_magnetic_atom": -12.1}, {"order": "spins opposed in all of the Fe1–Fe1 pairs at 2.75 Å, all of the Fe2–Fe2 pairs at 2.79 Å, half of the Fe1–Fe2 pairs at 4.10 Å and none of the Fe1–Fe1 pairs at 7.29 Å", "energy_meV_per_magnetic_atom": -9.0}, {"order": "spins opposed in none of the Fe1–Fe1 pairs at 2.75 Å, all of the Fe2–Fe2 pairs at 2.79 Å, none of the Fe1–Fe2 pairs at 4.10 Å and all of the Fe1–Fe1 pairs at 7.29 Å", "energy_meV_per_magnetic_atom": -8.9}, {"order": "parallel spins", "energy_meV_per_magnetic_atom": 0}]}, "structure": {"cell": {"a": 10.304, "c": 5.504}, "sites": [["Y", "8h", 0.0689, 0.2371, 0], ["Fe", "4d", 0, 0.5, 0.25], ["Fe", "8h", 0.3539, 0.6241, 0], ["Si", "4e", 0, 0, 0.2756], ["Si", "8g", 0.1777, 0.6777, 0.25], ["Si", "8h", 0.1785, 0.4802, 0]], "relaxed_in": "r²SCAN", "starting_structure": "a calculated one from the Materials Project"}, "measured": ["Measurements find no magnetic order (quoted by Samsel-Czekała and Winiarski, arXiv:1409.1866, 2014)."], "ground_state": {"method": "r²SCAN", "program": "dft", "energy_above_hull_meV_per_atom": 6}, "notes_on_the_results": {"notes": ["By their coarse meshes of k-points, the list's energies can be several meV off.", "Spins are opposed in half of the Fe2–Fe2 pairs at 2.79 Å and in all at 3.95 Å.", "This is the lowest state found from 53 collinear starts. The list's distances and energies, per magnetic atom, are from rougher runs with fewer k-points, on the structure relaxed from parallel spins. With the full k-points, and relaxed only where that promised a gain, this state lies 12.0 meV per magnetic atom below parallel spins. Relaxing this order promised next to no gain, so its structure is the one to which the parallel start relaxed. The list leaves out further states, from −8.8 up. The atoms that count as magnetic here are 2/3 of the Fe."]}}